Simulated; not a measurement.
{"formula": "MnPSe3", "space_group": "R-3", "property": "relaxed structure and ground state", "method": {"name": "rVV10", "program": "VASP 6.6.1", "in_general": "The crystal is relaxed with density functional theory in VASP, a plane-wave PAW code, using rVV10, a nonlocal van der Waals functional, with spin. DFT starts from a learned potential's guess (PET-MAD or PET-OMat) where that lies near the starting structure, and from the starting structure too where the guess goes far. A few collinear magnetic orders are tried wherever a moment survives, and the relaxation keeps the starting symmetry unless such an order lowers it. All this is at 0 K, for perfectly ordered crystals, without zero-point energy, spin–orbit coupling or a Hubbard U. VASP gives the energies, forces and stresses, and our own optimiser moves the atoms and the cell, with the stress corrected for the finite cutoff.", "caveats": ["This functional's exchange is a GGA's, which makes a magnetic insulator's gap far too narrow, or closes it. In our test rev-vdW-DF2 gave NiCl₂ 1.0 eV, where HSE06 gave 4.2."]}, "notes": ["This functional's exchange is a GGA's, which makes a magnetic insulator's gap far too narrow, or closes it. In our test rev-vdW-DF2 gave NiCl₂ 1.0 eV, where HSE06 gave 4.2."], "values": {"volume_Å3_per_atom": 23.78, "density_g_per_cm3": 4.51, "formation_energy_eV_per_atom": -0.198, "band_gap_eV": 0.78, "least_direct_gap_eV": 0.95, "magnetic_order": "antiferromagnetic", "net_spin_moment_μB_per_formula_unit": 0.0, "largest_atomic_spin_moment_μB": 4.17}, "structure": {"cell": {"a": 6.434, "c": 19.901}, "sites": [["Mn", "6c", 0, 0, 0.1678], ["P", "6c", 0, 0, 0.4432], ["Se", "18f", -0.0059, 0.3309, 0.2525]], "relaxed_in": "rVV10", "starting_structure": "a calculated one from the Materials Project", "before_relaxation": {"space_group": "R-3", "cell": {"a": 6.4, "c": 20.716}, "sites": [["Mn", "6c", 0, 0, 0.1676], ["P", "6c", 0, 0, 0.4464], ["Se", "18f", 0.0017, 0.3378, 0.2488]]}}, "notes_on_the_results": {"notes": ["Relaxed MnPSe₃: space group R-3, 10 atoms in the primitive cell, 23.78 Å³ per atom, 4.51 g/cm³", "Neighbours: Mn has 6 Se at 2.73 Å [MnSe₆ octahedron, angles 84 to 96°]. P has 3 Se at 2.25 Å and 1 P at 2.26 Å. Se has 1 P at 2.25 Å and 2 Mn at 2.73 Å. The shortest Mn–Mn distance is 3.72 Å.", "The strongest bonds, judged by their lengths, form layers, and the shortest contact between those is Se–Se at 3.85 Å.", "Formation energy: −0.198 eV per atom, from antiferromagnetic γ-Mn (space group I4/mmm, not its usual form), black P (space group Cmce; measured enthalpies usually start from red P or else from white P, which lies higher) and trigonal Se (space group P3_121).", "Magnetism: antiferromagnetic, with no net moment. Spins are opposed in all of the Mn–Mn pairs at 3.72 Å. The spins form alternating (101) layers, 1.8 to 3.6 Å apart. The moments within atomic spheres, whose radii are about 0.4 of each atom's shortest bond and so grow with it, are Mn ±4.17 μB.", "This is the lowest state found from eight collinear starts. On the structure relaxed from parallel spins, rougher runs with fewer k-points give the states these energies in meV per Mn, by the share of Mn–Mn pairs that are opposed: this order (all at 3.72 Å and all at 6.70 Å), −89; all at 3.72 Å and none at 6.70 Å, −87; 1/3 at 3.72 Å and all at 6.70 Å, −58; 1/3 at 3.72 Å and none at 6.70 Å, −57; parallel, 0. With each relaxed and with the full k-points, this state lies 88 meV per Mn below parallel spins. The list leaves out further states, from −51 up. In the list, the state at 0 is a metal.", "Band gap (rVV10): 0.78 eV, indirect, from a point near k = (0.26, −0.13, 0.28) to a point near k = (0.35, 0.3, 0.06). The least direct gap is 0.95 eV, at a point near k = (0.57, −0.26, 0.72). Here k is in the reciprocal axes of the conventional cell."]}, "run_times": {"this_calculation": ["VASP, rVV10 single point, 4 runs (10 atoms, spin-polarised, light settings): from 41 s (25 k-points) to 2.4 min (100 k-points) on 16 vCPUs, summing to 7.4 min.", "VASP, rVV10 single point, 6 runs (20 atoms, spin-polarised, light settings): from 1.8 min (50 k-points) to 6.9 min (64 k-points) on 32 vCPUs (AMD EPYC), summing to 25 min.", "The learned potential PET-OMat, finite-difference Hessian to precondition DFT's relaxation, 5 runs (10 atoms): 8 to 11 s each on 4 vCPUs (AMD EPYC), summing to 48 s.", "VASP, rVV10 relaxation, 5 runs (10 atoms, spin-polarised): from 5.5 min (50 k-points, 4 steps) to 18 min (200 k-points, 3 steps) on 16 vCPUs (AMD EPYC), summing to 50 min.", "VASP, rVV10 single point with band energies (10 atoms, 98 k-points, bands at 159 k-points, spin-polarised): 5.4 min on 16 vCPUs (Intel Xeon).", "Together these used 30 vCPU-hours."]}}